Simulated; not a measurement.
{"film": "amorphous InGaZnO₄ of low density (5.24 g/cm³)", "defect": "one added H", "method": "Plane-wave PAW DFT in VASP 6.6.1, with the potentials In_d, Ga_d_GW, Zn, O and H, at 450 eV, in a periodic amorphous cell of about 72 metal atoms, made self-consistent at the one k-point (¼, ¼, ¼). Each run begins with a rough one in PBEsol, which in a charged cell gives a BRMIX warning, as it starts from neutral atoms. Every run is a single point at a structure that r²SCAN relaxed in our DFT code, in a cell that a learned potential had quenched. A defect's structure is a minimum from a search about one site. It needn't be the lowest there, nor its charge the stable one. The cell has one defect for about 100 O, and a uniform background cancels any charge. Its O are matched to the perfect film's by the least movement, which also names any vacant site, and a distance from the defect is from the nearest of that site and its H. r²SCAN and LAK are meta-GGAs, and HSE06 is a screened hybrid. A shift is a core electron's binding energy, as XPS sees it, less its element's mean in the perfect cell. An initial-state shift has no hole, and is that of the depth of r²SCAN's 1s level, for the metals too. A shift with the hole comes from the cost in total energy of taking an electron from one atom's O 1s, In 3d, Ga 2p or Zn 2p shell and out of the cell, while the valence electrons relax, without spin, and the atoms and the other core electrons are held. That cost less the 1s level's depth is set against its mean over eight O, or two atoms of that metal, drawn at random from the perfect cell, and the difference is added to the initial-state shift. A defect's cell is aligned with the perfect one on the levels of the half of the atoms that lie furthest from the defect. The atoms described are any hydroxyl's O, the nearest metal to any H on metal and, where electrons are trapped, the nearby metal or pair of metals whose spheres gain most s electrons in r²SCAN. Beside an H, those must also match the metals that hold the electrons in our DFT code. If that leaves no O or no metal, the most changed one is added, which is that within 4 Å whose 1s level the defect moves most, up or down. In, Ga and Zn count as bonded to O within 2.65, 2.35 and 2.5 Å, and to H within 2.45, 2.2 and 2.25, and H to O within 1.3.", "film's_making": "The film is modelled by 8 cubic, periodic and stoichiometric cells of 168 atoms, with no surface and no hydrogen of their own. A learned potential cooled each from a melt, at 10 K/ps from 1,900 to 700 K, in a swollen box that it then released, which left it less dense, with wider voids. r²SCAN relaxed the cells to zero pressure, though a cube keeps a shear stress of about 1 GPa, and aged them: it put a vacancy (neutral, and +2) or a proton at each O, or a hydride beside each metal atom, relaxed, undid that and relaxed again, and kept any form that was over 0.04 eV lower with no O–O or metal–metal bond. A wider search can still find lower ones. A sputtered or ALD film isn't made so, and its structure may differ.", "known_errors": "An initial-state shift can have the wrong sign beside a defect: in our first 450 or so defects, r²SCAN's hole added 0.4 to 1.0 eV at a hydroxyl, and took 0.3 to 1.0 eV from a metal with trapped electrons, 0.2 ± 0.1 from a hydride's metal and 0.1 ± 0.2 from an O beside a vacancy. Beside a charged defect that was alone, with no free carriers, the shifts would be roughly 0.2 eV higher for each positive charge and lower for each negative one, which can be 100% of them, and that isn't added. The few drawn atoms leave the zero of the shifts with a hole unsure by about 0.04 eV, or 8% of a shift of 0.5 eV. In five defects' cells, a cutoff of 600 eV or four k-points moved r²SCAN's shifts by at most 0.01 eV, or 2% of their mean size. Between gases, such shifts were within about 5% of those of PySCF with all electrons, though each metal had only two or three gases. No larger cell was tried, and no second code has repeated a film.", "lab_check": "Against hydroxyls' measured O 1s shifts in eight crystalline hydroxides and oxyhydroxides, r²SCAN's were 14% (0.16 eV) off on average, mostly too small, which passes our bar of 25%. LAK's and HSE06's were 12% off. In amorphous InGaZnO₄, ZnGa₂O₄ and ZnAl₂O₄, seven separations of O 1s from a metal's line, less the same in that metal's own oxide, were 92% (0.23 eV) off in r²SCAN, which misses that bar, though the sources themselves scatter by 0.1 to 0.3 eV. The shifts of metal–metal bonds in GaSe and InSe had the right sign and were 33% too small, but are too few for a test. No shift at a vacancy or a hydride was checked.", "series": "XPS shifts: added H atoms in amorphous InGaZnO₄ of low density (5.24 g/cm³)", "cell": {"name": "cell 7, site 142", "atoms_with_no_defect": "In24 Ga24 Zn24 O96", "side_Å": 13.43, "film's_density_g/cm³": 5.24}, "charge": "+1", "hydrogen_is": "a hydroxyl", "atoms_within_4_Å_of_the_defect_or_described_below,_by_their_numbers_in_this_cell,_xyz_in_Å": "H 168: 0.00 0.00 0.00; O 138: 0.43 -0.50 -0.73; O 103: -1.12 1.17 1.20; Ga 47: -0.92 -1.24 -1.79; Zn 58: 1.85 0.66 -1.32; O 106: 1.05 2.43 -0.36; O 161: -2.41 -0.99 -0.79; O 92: 1.13 0.92 2.56; In 5: -2.97 0.46 0.64; O 86: 2.55 -1.30 1.30; Ga 38: -0.65 1.08 3.02; Ga 43: 1.61 -0.82 2.79; In 20: -0.20 3.18 1.18; O 90: 0.33 -2.24 2.70; O 115: -0.10 -3.55 0.37; Zn 48: -1.34 -2.89 1.67; Ga 44: 0.61 2.94 -2.12; O 74: -1.14 -0.53 -3.48; O 142: 3.58 0.87 -0.49; O 136: 1.59 1.64 -2.95; O 87: -1.18 2.58 -2.43; O 113: -2.83 -1.62 1.91; O 131: -0.43 -2.89 -2.52; In 4: 1.77 -3.29 1.27", "atoms": [{"line": "O 1s of atom 138", "is": "a hydroxyl's O", "neighbours_(and_how_many_O_each_metal_has)": "Ga at 1.86 Å (4 O), Zn at 1.92 Å (4 O); H at 0.982 Å", "from_the_defect_Å": 0.98, "in_the_perfect_film": "Ga at 1.85 Å (5 O), Zn at 1.85 Å (4 O), In at 2.11 Å (5 O)", "moved_from_there_Å": 0.68, "initial-state_shift_in_r²SCAN_eV": 0.83, "of_which_the_change_from_the_perfect_film_eV": 1.17, "shift_with_the_hole_eV": {"r²SCAN": 1.6, "LAK": 1.7, "HSE06": 1.6}}, {"line": "Ga 2p of atom 47", "is": "the most changed metal within 4 Å", "neighbours": "O at 1.81, 1.85, 1.86 and 1.87 Å; nearest metal Zn at 2.99 Å", "from_the_defect_Å": 2.36, "in_the_perfect_film": "O at 1.84, 1.85, 1.92, 1.95 and 2.33 Å; nearest metal Zn at 3.01 Å", "moved_from_there_Å": 0.34, "initial-state_shift_in_r²SCAN_eV": -0.1, "of_which_the_change_from_the_perfect_film_eV": 0.34, "shift_with_the_hole_eV": {"r²SCAN": -0.03, "LAK": -0.04, "HSE06": -0.03}}], "other_atoms_within_4_Å": {"columns": "the atom (and its neighbours), its distance from the defect in Å, its initial-state shift in r²SCAN, and the change in that from the perfect film, in eV", "rows": ["O 103 (In2Ga) 2.01 -0.07 0.30", "Zn 58 (4 O) 2.36 0.32 0.29", "O 106 (InGaZn2) 2.67 0.00 0.09", "O 161 (InGaZn) 2.72 -0.23 0.26", "O 92 (InGa2) 2.95 0.18 0.00", "In 5 (6 O) 3.08 -0.09 0.07", "O 86 (InGa2) 3.15 0.10 -0.37", "Ga 38 (4 O) 3.27 0.25 0.06", "Ga 43 (4 O) 3.33 -0.04 -0.11", "In 20 (6 O) 3.39 0.45 0.19", "O 90 (In2GaZn) 3.52 0.02 0.02", "O 115 (In2Zn, was In2GaZn) 3.57 -0.62 -0.09", "Zn 48 (4 O) 3.60 -0.14 -0.01", "Ga 44 (4 O) 3.67 -0.19 0.13", "O 74 (In2Ga) 3.70 -0.19 0.30", "O 142 (Ga2Zn2) 3.72 0.56 -0.07", "O 136 (GaZn2) 3.73 -0.43 0.07", "O 87 (InGa2) 3.73 0.38 0.10", "O 113 (In2Zn2) 3.78 0.15 -0.01", "O 131 (In2GaZn) 3.86 0.39 0.43", "In 4 (5 O) 3.94 0.09 0.30"]}, "initial-state_shifts_in_r²SCAN_of_the_cell's_95_O_other_than_a_hydroxyl's": {"mean_change_from_the_perfect_film_of_the_13_within_4_Å_eV": 0.08, "greatest_eV": {"here": 0.93, "at_the_same_sites_in_the_perfect_film": 0.86}, "number_over_+0.8_eV": {"here": 2, "at_the_same_sites_in_the_perfect_film": 1}}, "rough_addition_to_the_shifts_beside_the_defect_if_it_were_alone,_with_no_background_or_free_carriers,_as_a_point_charge_in_the_film's_calculated_static_permittivity_eV": 0.25, "mean_seconds_for_one_hole_on_16_vCPUs,_with_the_last_two_starting_from_r²SCAN's_orbitals": {"the start in PBEsol": 294, "r²SCAN": 485, "LAK": 630, "HSE06": 2852}, "run_times": ["r²SCAN ground state, with core levels and field gradients, in VASP, 2 runs (168 to 169 atoms): 525 to 809 s each on 16 vCPUs (AMD EPYC).", "single points with a core hole in r²SCAN, then LAK, then HSE06, in VASP, 2 runs (169 atoms): 3,626 to 4,897 s each on 16 vCPUs (AMD EPYC, Intel Xeon).", "LAK ground state, with core levels and field gradients, in VASP (169 atoms): 1,109 s on 16 vCPUs (AMD EPYC).", "HSE06 ground state, with core levels and field gradients, in VASP (169 atoms): 3,106 s on 16 vCPUs (Intel Xeon)."]}